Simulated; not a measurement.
{"formula": "Ca2PdGe3", "space_group": "P6/mmm", "property": "surface energy and work function", "of": {"face": "(2 0 -2 1)", "termination": "PdGe3, with 4 Ca at 0.46 Å beneath it as cut"}, "method": {"name": "r²SCAN on a slab", "program": "dft", "known_error": "In our r²SCAN tests, work functions were 0.2 eV too low on average and up to 0.7 (37 faces of 16 crystals), and five elements' mean surface energies within 21% of measurement; compounds' are untested."}, "notes": ["The surface stress is rough: in our test on one face of a metal, it went from 0.8 to 1.9 N/m with the mesh and the thickness.", "The cut breaks 19.0 Ca–Ge (3.23 Å), 6.3 Ca–Pd (3.23 Å), 2.1 Ge–Ge (2.45 Å) and 2.1 Pd–Ge (2.45 Å) bonds per nm², for the two new faces together.", "The slab is bare and stoichiometric. A learned potential (PET-OMat) chose its cut and starting positions, from which r²SCAN relaxed it. A reconstruction may have been missed, and no other thickness was tried."], "values": {"surface_energy_J_per_m2": 0.88, "work_function_eV": 3.81, "tensile_surface_stress_averaged_over_directions_N_per_m": 0.5, "outer_atoms_move_out_from_slab_middle_A": {"Ge": {"least": -0.12, "greatest": 0.1}, "Pd": -0.36}}, "structure": {"cell": {"a": 8.489, "c": 4.2}, "sites": [["Ca", "1a", 0, 0, 0], ["Ca", "3f", 0.5, 0, 0], ["Pd", "2d", "1/3", "2/3", 0.5], ["Ge", "6m", 0.1665, 0.333, 0.5]], "relaxed_in": "r²SCAN", "starting_structure": "a calculated one from the Open Quantum Materials Database", "slab": {"atoms": 48, "thickness_A": 11.1, "surface_cell": {"a": 8.49, "b": 11.94, "gamma": 69.2}}}, "ground_state": {"method": "r²SCAN", "program": "dft", "energy_above_hull_meV_per_atom": 0, "magnetic_order": "none"}, "run_times": {"this_property": ["The learned potential PET-OMat, first guess at the structure, which DFT may not use (12 atoms): 10 s on 4 vCPUs (AMD EPYC).", "The learned potential PET-OMat, screening and relaxations of candidate slabs, 3 runs (at most 112 atoms): from 1.8 min (1 face) to 4.0 min (10 faces) on 16 vCPUs (AMD EPYC), summing to 7.7 min.", "r²SCAN relaxation in a fixed cell, 6 runs (cell with vacuum): from 39 s (24 atoms, 45 k-points, 4 steps) to 4.9 min (72 atoms, 15 k-points, 7 steps) on 16 vCPUs (AMD EPYC), summing to 11 min.", "r²SCAN single point, 11 runs: from 26 s (12 atoms, 832 k-points) to 4.8 min (72 atoms, 28 k-points, cell with vacuum) on 16 vCPUs (AMD EPYC), summing to 14 min.", "Together these used 8.7 vCPU-hours.", "These runs were for 6 cuts of its faces together."]}}